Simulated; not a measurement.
{"formula": "MgFe2", "space_group": "P6_3/mmc", "property": "magnetocrystalline anisotropy and orbital moments", "method": {"name": "r²SCAN with spin–orbit coupling, in the projected form, by second variation, summed by tetrahedra, without the spins' canting", "program": "dft", "known_error": "On 20 ferromagnetic metals in our tests, given their measured structures and orders, it had the measured easy direction for 16 and the anisotropy constant within a factor of two for 10, but another order can reverse its sign. r²SCAN has no unique form for spins that can tilt. On 60 random magnets with small cells, in the DFT code but with smearing, older PAW data and coarser k-meshes, the spin–orbit part in its multicollinear form, which we trust less, differed from the projected form's by a median of 21%, and had the other sign for 6."}, "notes": ["The anisotropy is for 0 K, and includes the dipolar energy. We haven't tested the orbital moments against measurements.", "An element's sites are numbered as they come in the structure.", "The remaining notes are on the crystal's structure and ground state.", "r²SCAN puts the magnetic metals Cr, Fe and Co too low in energy beside many of their compounds, so one that has been made can seem unstable, most of all where that element is among its competing phases.", "r²SCAN can give a metal moments that are too large, or that the real one lacks, and can choose the wrong order."], "caution": "Some of these results are doubtful; see the notes after them.", "values": {"anisotropy_constant_MJ_per_m3": 0.011, "anisotropy_energy_meV_per_magnetic_atom": 0.0015, "easy_axis": "c", "direction_is_clear_of_the_k_point_error": false, "spin_magnetisation_T": 1.33, "orbital_moments_μB": {"spins along c": {"Fe1": 0.051, "Fe2": 0.048}, "spins along a": {"Fe1": 0.048, "Fe2": 0.05}}}, "structure": {"cell": {"a": 4.991, "c": 8.05}, "sites": [["Mg", "4f", "1/3", "2/3", 0.0608], ["Fe", "2a", 0, 0, 0], ["Fe", "6h", 0.8348, 0.6696, 0.25]], "relaxed_in": "r²SCAN", "starting_structure": "a calculated one from the Open Quantum Materials Database"}, "ground_state": {"method": "r²SCAN", "program": "dft", "energy_above_hull_meV_per_atom": 149, "magnetic_order": "ferromagnetic", "kind_of_order_is_decided_in_this_method": false}, "notes_on_the_results": {"notes": ["Spin–orbit coupling is added to the collinear state by second variation. In r²SCAN the spin moments within atomic spheres are Mg −0.16, Fe1 2.60, Fe2 2.74 μB.", "The easy axis comes out as c. Spins at right angles to it, along a, cost 0.0015 meV per magnetic atom more, so K = 0.0114 MJ/m³, to within about 0.0188 from the k-points and how they are summed. K is too near its error, so which direction is easier isn't settled.", "In meV per magnetic atom, the energy along a less that along c is made of −0.0021 from spin–orbit coupling in second variation with smearing, +0.0024 from removing the smearing and +0.0012 from the dipolar fields between the atoms (without a sample's shape). Half the change in each element's spin–orbit energy is Mg −0.0001, Fe −0.0036. That splits what two elements cause together equally between them, and would add up to the first part if second order were exact. Here the shares add up to −0.0037, which is far from it, so they are at best a rough guide to which element causes the anisotropy.", "Orbital moments are means over a site's atoms, projected on orthogonalised (Löwdin) atomic orbitals, in second variation, and positive where parallel to the atom's spin.", "The anisotropy field 2|K|/M would be 0.0216 T and the hardness 0.09, but no field, magnetic hardness or energy product is given as a value, since K's sign isn't settled.", "The dipolar part is summed over the spin density of the run without spin–orbit coupling. It leaves out each atom's field on itself, taking an atom to be all the points that lie nearest to it. With touching spheres as the atoms, it would be +0.0015 meV per magnetic atom, in place of +0.0012.", "In its projected form, r²SCAN sees the spin density only along the direction that is being tested, so a tilt of the spins away from that direction has no exchange field. Symmetry lets the spins cant when they lie along some of these directions. The projected form leaves out the energy of that canting, which can exceed the whole anisotropy, and reverse its sign.", "By the DFT code's own check, second variation's spin–orbit part may be off even in sign, through terms of higher order in the coupling or too coarse a k-mesh.", "The finest k-mesh has 2,560 points. The directions' energies are summed on it by tetrahedra, which have no smearing but converge more slowly with the k-mesh. The density, the spin and orbital moments and the elements' shares have a Gaussian smearing of 0.1 eV. The PAW data and the cutoff, of 561 eV, are the defaults of the DFT code.", "The remaining notes are on the crystal's structure and ground state.", "The magnetic order is undecided, since the lowest states are too close to rank with confidence."]}, "run_times": {"this_property": ["r²SCAN single point (12 atoms, 320 k-points, spin-polarised): 22 s on 4 vCPUs (Intel Xeon).", "NumPy and SciPy, dipolar sum over the spin density: 5 s on 4 vCPUs (Intel Xeon).", "r²SCAN single point with force-theorem magnetic anisotropy, continued from the converged state (12 atoms, 320 k-points, 2,560-point k-mesh for the non-self-consistent bands, spin-polarised): 4.1 min on 4 vCPUs (Intel Xeon).", "Together these used 18 vCPU-minutes."]}}